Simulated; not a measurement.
{"series": "The ions of IrCl(PF3)ₙ, in the gas", "what_changes": "the number of PF3 ligands, n", "about": "These values are gathered from the members' own records, and the series may have further members that aren't given here. A pair of members is compared in the methods that have both. The methods disagree on it if two put it in opposite orders, each by more than any stated margin, and it's otherwise too close to tell if one is within that margin. Signs are counted likewise. A percentage is null where the mean size is within the margin. Agreement between methods doesn't show that they're right.", "quantities": [{"quantity": "the vertical ionisation energy, in eV", "methods_and_checks": ["Single points in PySCF, in a triple-zeta basis with diffuse functions (quadruple zeta for CCSD(T)), on ωB97X-D3(BJ) structures, with a shared spin–orbit shift and, unless the value is vertical, zero-point energy. A member may never have been made. The check that follows covers only the members that are marked as within it. On 24 measured vertical ionisation energies of transition metals' compounds (d⁰ and d¹⁰ halides and oxides, metallocenes and two carbonyls), ωB97M-V is off by a mean of 0.22 eV (2.3%), which passes the limit of 5% that was set beforehand, as do its trends."], "members": [{"member": "IrCl", "note": "The lowest state of IrCl⁺ at the neutral's structure differs from the neutral's by more than one electron's orbital, so a spectrum's first strong band may be another's.", "ωB97M-V": 9.13, "PBE0-D3(BJ)": 9.03, "r²SCAN-D4": 9.11, "B2GP-PLYP-D3(BJ)": 9.12, "CCSD(T)": 9.08}, {"member": "IrCl(PF3)", "note": "The lowest state of IrCl(PF3)⁺ at the neutral's structure differs from the neutral's by more than one electron's orbital, so a spectrum's first strong band may be another's.", "ωB97M-V": 9.77, "PBE0-D3(BJ)": 9.66, "r²SCAN-D4": 9.57, "B2GP-PLYP-D3(BJ)": 9.8, "CCSD(T)": 9.85}, {"member": "IrCl(PF3)2", "ωB97M-V": 9.29, "PBE0-D3(BJ)": 9.26, "r²SCAN-D4": 9.19, "B2GP-PLYP-D3(BJ)": 9.56}], "agreement": {"margin": 0.05, "all methods": {"on_each_member's_sign": {"agree": 3, "disagree": 0}, "on_each_pair's_order": {"agree": 3, "disagree": 0}}, "PBE0-D3(BJ) against ωB97M-V": {"on_each_member's_sign": {"agree": 3, "disagree": 0}, "on_each_pair's_order": {"agree": 3, "disagree": 0}, "mean_difference": -0.08, "mean_absolute_difference_as_percent_of_the_mean_size": 0.9, "mean_absolute_difference_in_changes_between_members_as_percent_of_their_mean_size": 12.5}, "r²SCAN-D4 against ωB97M-V": {"on_each_member's_sign": {"agree": 3, "disagree": 0}, "on_each_pair's_order": {"agree": 3, "disagree": 0}, "mean_difference": -0.107, "mean_absolute_difference_as_percent_of_the_mean_size": 1.1, "mean_absolute_difference_in_changes_between_members_as_percent_of_their_mean_size": 28.1}, "B2GP-PLYP-D3(BJ) against ωB97M-V": {"on_each_member's_sign": {"agree": 3, "disagree": 0}, "on_each_pair's_order": {"agree": 3, "disagree": 0}, "mean_difference": 0.0967, "mean_absolute_difference_as_percent_of_the_mean_size": 1.1, "mean_absolute_difference_in_changes_between_members_as_percent_of_their_mean_size": 43.8}, "CCSD(T) against ωB97M-V": {"on_each_member's_sign": {"agree": 2, "disagree": 0}, "on_each_pair's_order": {"agree": 1, "disagree": 0}, "mean_difference": 0.015, "mean_absolute_difference_as_percent_of_the_mean_size": 0.7, "mean_absolute_difference_in_changes_between_members_as_percent_of_their_mean_size": 20.3}}}, {"quantity": "the adiabatic ionisation energy, in eV", "methods_and_checks": ["Single points in PySCF, in a triple-zeta basis with diffuse functions (quadruple zeta for CCSD(T)), on ωB97X-D3(BJ) structures, with a shared spin–orbit shift and, unless the value is vertical, zero-point energy. A member may never have been made. Each ion has the lowest form that any start reached. Other isomers weren't searched for, and may lie lower. The check that follows covers only the members that are marked as within it. On 23 measured adiabatic ionisation energies of transition metals' compounds (small oxides, carbonyls, Cp compounds and three monofluorides), ωB97M-V is off by a mean of 0.22 eV (2.9%), which passes the limit of 5% that was set beforehand, as do its trends."], "members": [{"member": "IrCl", "ωB97M-V": 9.02, "PBE0-D3(BJ)": 8.96, "r²SCAN-D4": 9.05, "B2GP-PLYP-D3(BJ)": 9.09, "CCSD(T)": 9.03}, {"member": "IrCl(PF3)", "ωB97M-V": 8.84, "PBE0-D3(BJ)": 8.79, "r²SCAN-D4": 8.67, "B2GP-PLYP-D3(BJ)": 8.79, "CCSD(T)": 8.77}, {"member": "IrCl(PF3)2", "ωB97M-V": 8.88, "PBE0-D3(BJ)": 8.89, "r²SCAN-D4": 8.85, "B2GP-PLYP-D3(BJ)": 9.19}], "agreement": {"margin": 0.05, "all methods": {"on_each_member's_sign": {"agree": 3, "disagree": 0}, "on_each_pair's_order": {"agree": 1, "disagree": 1, "too_close_to_tell": 1}}, "PBE0-D3(BJ) against ωB97M-V": {"on_each_member's_sign": {"agree": 3, "disagree": 0}, "on_each_pair's_order": {"agree": 2, "disagree": 0, "too_close_to_tell": 1}, "mean_difference": -0.0333, "mean_absolute_difference_as_percent_of_the_mean_size": 0.4, "mean_absolute_difference_in_changes_between_members_as_percent_of_their_mean_size": 38.9}, "r²SCAN-D4 against ωB97M-V": {"on_each_member's_sign": {"agree": 3, "disagree": 0}, "on_each_pair's_order": {"agree": 2, "disagree": 0, "too_close_to_tell": 1}, "mean_difference": -0.0567, "mean_absolute_difference_as_percent_of_the_mean_size": 0.9, "mean_absolute_difference_in_changes_between_members_as_percent_of_their_mean_size": 111.1}, "B2GP-PLYP-D3(BJ) against ωB97M-V": {"on_each_member's_sign": {"agree": 3, "disagree": 0}, "on_each_pair's_order": {"agree": 1, "disagree": 1, "too_close_to_tell": 1}, "mean_difference": 0.11, "mean_absolute_difference_as_percent_of_the_mean_size": 1.6, "mean_absolute_difference_in_changes_between_members_as_percent_of_their_mean_size": 200.0}, "CCSD(T) against ωB97M-V": {"on_each_member's_sign": {"agree": 2, "disagree": 0}, "on_each_pair's_order": {"agree": 1, "disagree": 0}, "mean_difference": -0.03, "mean_absolute_difference_as_percent_of_the_mean_size": 0.4, "mean_absolute_difference_in_changes_between_members_as_percent_of_their_mean_size": 44.4}}}, {"quantity": "the adiabatic electron affinity, in eV", "methods_and_checks": ["Single points in PySCF, in a triple-zeta basis with diffuse functions (quadruple zeta for CCSD(T)), on ωB97X-D3(BJ) structures, with a shared spin–orbit shift and, unless the value is vertical, zero-point energy. A member may never have been made. Each ion has the lowest form that any start reached. Other isomers weren't searched for, and may lie lower. The check that follows covers only the members that are marked as within it. On 36 measured adiabatic electron affinities of transition metals' compounds (mostly oxides and carbonyls, with only two halides), ωB97M-V is off by a mean of 0.20 eV (9.8%), which passes the limit of 12% that was set beforehand, as do its trends."], "members": [{"member": "IrCl", "note": "The spin–orbit shift, which is only rough for a transition metal's ions, is 0.16 eV for this value. The doublet of IrCl⁻ lies too close to its quartet to be sure of its spin.", "ωB97M-V": 1.75, "PBE0-D3(BJ)": 1.84, "r²SCAN-D4": 1.94, "B2GP-PLYP-D3(BJ)": 1.87, "CCSD(T)": 1.99}, {"member": "IrCl(PF3)", "ωB97M-V": 3.33, "PBE0-D3(BJ)": 3.27, "r²SCAN-D4": 3.34, "B2GP-PLYP-D3(BJ)": 3.57, "CCSD(T)": 3.51}, {"member": "IrCl(PF3)2", "ωB97M-V": 2.41, "PBE0-D3(BJ)": 2.33, "r²SCAN-D4": 2.31, "B2GP-PLYP-D3(BJ)": 2.35}], "agreement": {"margin": 0.05, "all methods": {"on_each_member's_sign": {"agree": 3, "disagree": 0}, "on_each_pair's_order": {"agree": 3, "disagree": 0}}, "PBE0-D3(BJ) against ωB97M-V": {"on_each_member's_sign": {"agree": 3, "disagree": 0}, "on_each_pair's_order": {"agree": 3, "disagree": 0}, "mean_difference": -0.0167, "mean_absolute_difference_as_percent_of_the_mean_size": 3.1, "mean_absolute_difference_in_changes_between_members_as_percent_of_their_mean_size": 10.8}, "r²SCAN-D4 against ωB97M-V": {"on_each_member's_sign": {"agree": 3, "disagree": 0}, "on_each_pair's_order": {"agree": 3, "disagree": 0}, "mean_difference": 0.0333, "mean_absolute_difference_as_percent_of_the_mean_size": 4.0, "mean_absolute_difference_in_changes_between_members_as_percent_of_their_mean_size": 18.4}, "B2GP-PLYP-D3(BJ) against ωB97M-V": {"on_each_member's_sign": {"agree": 3, "disagree": 0}, "on_each_pair's_order": {"agree": 3, "disagree": 0}, "mean_difference": 0.1, "mean_absolute_difference_as_percent_of_the_mean_size": 5.6, "mean_absolute_difference_in_changes_between_members_as_percent_of_their_mean_size": 19.0}, "CCSD(T) against ωB97M-V": {"on_each_member's_sign": {"agree": 2, "disagree": 0}, "on_each_pair's_order": {"agree": 1, "disagree": 0}, "mean_difference": 0.21, "mean_absolute_difference_as_percent_of_the_mean_size": 8.3, "mean_absolute_difference_in_changes_between_members_as_percent_of_their_mean_size": 3.8}}}, {"quantity": "the peak of the total cross section for ionisation by electrons, in Å²", "methods_and_checks": ["The binary-encounter-Bethe (BEB) model, on PySCF's Hartree–Fock orbitals with its threshold moved to DFT's ionisation energy, or on G₀W₀'s levels from ωB97X-D3(BJ). Both have core potentials beyond Ne. On 1 measured peak cross section of a transition metal's compound, BEB on Hartree–Fock's levels is off by 0.30 Å² (2.0%), but that is too few to judge."], "members": [{"member": "IrCl", "BEB on Hartree–Fock's levels": 9.42, "BEB on G₀W₀'s levels": 11.0}, {"member": "IrCl(PF3)", "BEB on Hartree–Fock's levels": 13.3, "BEB on G₀W₀'s levels": 15.6}, {"member": "IrCl(PF3)2", "BEB on Hartree–Fock's levels": 17.5, "BEB on G₀W₀'s levels": 20.9}], "agreement": {"BEB on G₀W₀'s levels against BEB on Hartree–Fock's levels": {"on_each_member's_sign": {"agree": 3, "disagree": 0}, "on_each_pair's_order": {"agree": 3, "disagree": 0}, "mean_difference": 2.43, "mean_absolute_difference_as_percent_of_the_mean_size": 18.1, "mean_absolute_difference_in_changes_between_members_as_percent_of_their_mean_size": 22.5}}}, {"quantity": "the mean static electronic polarisability, in Å³", "methods_and_checks": ["ωB97M-V without its VV10 term, in PySCF, with all electrons in x2c-TZVPPall and diffuse functions. The polarisability is the electronic part alone, from the dipole in small static fields. The check that follows covers only the members that are marked as within it. On 16 measured polarisabilities (of hydrides, halides, three metallocenes and OsO4), ωB97M-V is off by a mean of 0.31 Å³ (3.6%), which passes the limit of 6% that was set beforehand, as do its trends."], "members": [{"member": "IrCl", "ωB97M-V": 8.21}, {"member": "IrCl(PF3)", "ωB97M-V": 11.6}, {"member": "IrCl(PF3)2", "ωB97M-V": 14.6}]}]}